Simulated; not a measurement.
{"formula": "SrRhO3", "space_group": "I4/mcm", "property": "electric field gradients and quadrupole couplings", "method": {"name": "r²SCAN", "program": "dft", "known_error": "In our tests on 74 crystals, none a known magnet or with a U, 83 quadrupole couplings lay typically 10% from the measured ones, but small ones can be far off, and in four salts with nearly degenerate d orbitals Fe's Mössbauer splittings were mostly 1.6 to 3 times too large."}, "notes": ["The gradients are for atoms at rest. Vzz is the tensor's principal value of largest size. A coupling is the size of eQVzz/h, for the isotope's tabulated quadrupole moment Q (Stone, IAEA, INDC(NDS)-0833, 2021). A site's number counts its element's sites in the structure's order.", "The gradients are those of the magnetic state, whose order, uneven filling of the orbitals or slight distortion can give a site a gradient or an asymmetry that the structure's symmetry forbids. Where it makes a site's atoms differ, the largest is given. An NQR line leaves out the hyperfine field of that order, which would split it.", "The remaining notes are on the crystal's structure and ground state.", "Without a U, r²SCAN can turn an insulating oxide or halide with moments into a metal.", "r²SCAN can give a metal moments that are too large, or that the real one lacks, and can choose the wrong order."], "caution": "Some of these results are doubtful; see the notes after them.", "structure": {"cell": {"a": 5.528, "c": 7.928}, "sites": [["Sr", "4b", 0, 0.5, 0.25], ["Rh", "4c", 0, 0, 0], ["O", "4a", 0, 0, 0.25], ["O", "8h", 0.1938, 0.6938, 0]], "relaxed_in": "r²SCAN", "starting_structure": "a calculated one from the Materials Project"}, "values": {"sites": {"Sr": {"Vzz_1e21_V_per_m2": -8.63, "asymmetry": 0.0, "isotope": "87Sr", "quadrupole_coupling_size_MHz": 63.7, "highest_NQR_line_MHz": 10.6}, "Rh": {"Vzz_1e21_V_per_m2": 10.2, "asymmetry": 0.0}, "O1": {"Vzz_1e21_V_per_m2": 13.4, "asymmetry": 0.0, "Vzz_axis": "along c (towards a neighbouring Rh)", "isotope": "17O", "quadrupole_coupling_size_MHz": 8.32, "highest_NQR_line_MHz": 2.5}, "O2": {"Vzz_1e21_V_per_m2": 13.3, "asymmetry": 0.0, "Vzz_axis": "at right angles to c", "isotope": "17O", "quadrupole_coupling_size_MHz": 8.25, "highest_NQR_line_MHz": 2.47}}}, "ground_state": {"method": "r²SCAN", "program": "dft", "energy_above_hull_meV_per_atom": 33, "magnetic_order": "ferromagnetic"}, "notes_on_the_results": {"notes": ["By Löwdin's projections, O1's p orbital along the axis of Vzz holds 1.43 electrons, and the two across it 1.74 each on average; O2's p orbital along the axis of Vzz holds 1.43 electrons, and the two across it 1.73 each on average. These counts move charge from anions to cations, so they compare only between sites with like neighbours, and to about 0.03 electron. In our tests such counts followed large changes of a gradient, but not always those of about 10%.", "At Sr and Rh, a coarser mesh of k-points may change the gradient by up to a quarter, or by 0.04 × 10²¹ V/m² where it is small.", "The remaining notes are on the crystal's structure and ground state.", "The crystal lies 33 meV per atom above another structure of this formula, one built by analogy with a form of CaRhO₃, in space group Cmcm.", "The Rh ions lie on a symmetry axis and, by a rough count from the net moment, may have their d level partly filled, and no run started from a Jahn–Teller distortion that alternates from ion to ion. So r²SCAN could have missed a gap that needs such a distortion, or an order of the orbitals or charges.", "The ground state leaves out spin–orbit coupling, which is strong on Rh, and can change or remove the moments, and with them the order and any gap."]}, "run_times": {"this_property": ["r²SCAN single point with electric field gradients, 2 runs (10 atoms, spin-polarised): 27 s (12×12×12 k-mesh) and 41 s (15×15×15 k-mesh) on 16 vCPUs (Intel Xeon).", "r²SCAN single point (10 atoms, 1,024 k-points, spin-polarised): 12 s on 16 vCPUs (Intel Xeon).", "Together these used 21 vCPU-minutes."]}}